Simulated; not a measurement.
{"formula": "TaNiGe", "space_group": "Pnma", "property": "vacancy", "of": {"defect": "Ta vacancy", "charge": 0}, "method": {"name": "r²SCAN supercell, relaxed in a fixed cell", "program": "dft", "known_error": "In 25 pure metals the vacancy's energy was 0.3 eV from the measured one on average and up to 1.1 eV off; no alloy or metallic compound was checked, and of magnetic compounds only two oxides, whose O vacancies were 0.3 and 0.9 eV too high."}, "notes": ["It is in a supercell of 48 atoms that repeats every 9.5 Å.", "In the compound the chemical potential of Ta is at most its element's, and wherever it is lower, the vacancy costs less by as much.", "The values leave out spin–orbit coupling."], "structure": {"cell": {"a": 6.26, "b": 3.746, "c": 7.15}, "sites": [["Ta", "4c", 0.0146, 0.25, 0.1763], ["Ni", "4c", 0.1636, 0.25, 0.5738], ["Ge", "4c", 0.2857, 0.25, 0.8866]], "relaxed_in": "r²SCAN", "starting_structure": "a calculated one from the Materials Project"}, "values": {"formation_energy_with_its_atom_put_in_its_element_eV": 1.93, "the_same_with_no_atom_moved_eV": 2.45, "element_as": "bcc Ta (space group Im-3m)", "change_of_net_moment_muB": 0.0}, "ground_state": {"method": "r²SCAN", "program": "dft", "energy_above_hull_meV_per_atom": 0, "magnetic_order": "none"}, "notes_on_the_results": {"notes": ["Relaxing moves the nearest atoms: 5 Ge by 0.17 Å inwards on average; 6 Ni by between 0.05 Å inwards and 0.12 Å outwards; 2 Ta by 0.04 Å outwards.", "A learned potential (PET-OMat) gave DFT its first guess, and found no other low minimum by pushing the atoms around this vacancy."]}, "run_times": {"this_property": ["The learned potential PET-OMat, relaxations of a supercell with a vacancy (47 atoms, 1 defect position): 22 s on 16 vCPUs (Intel Xeon).", "r²SCAN relaxation in a fixed cell, 2 runs (3×3×3 k-mesh, 5 steps): 75 s (47 atoms) and 2.3 min (48 atoms) on 4 vCPUs.", "r²SCAN single point, 5 runs: from 10 s (12 atoms, 108 k-points) to 9.6 min (47 atoms, 3×3×3 k-mesh, spin-polarised) on 4 vCPUs, summing to 16 min.", "r²SCAN single point (47 atoms, 6×6×6 k-mesh): 8 s on one H100 GPU.", "Together these used 85 vCPU-minutes and 8 s of an H100.", "Its runs, timed or not, include those on the perfect crystal, but not any shared ones behind its element's energy."]}}